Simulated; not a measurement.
{"property": "XPS core-level shifts at a defect", "host": "bulk hexagonal BN", "formula": "BN", "space_group": "P6_3/mmc", "defect": "Be on a site of B next to a vacancy of N", "symbol": "Be_B–v_N(0)", "charge": 0, "series": ["Core-level shifts of Be in bulk hexagonal BN", "Core-level shifts of the host's atoms around a guest on a site of B next to a vacancy of N in bulk hexagonal BN"], "method": "Every value is calculated by DFT, and not measured, in the plane-wave PAW program VASP 6.6.1. The cell has 168 sites, on the measured lattice (Wyckoff, Crystal Structures, volume 1, 1963), with one mean-value k-point, a cutoff of 410 eV and the PAW files B_GW, Be_GW and N. The start is the lowest state of this charge in an earlier search of many sites, shapes and spins, in r²SCAN and HSE06. Its relaxation is in the meta-GGA r²SCAN, as a closed shell. That state's bonds, charges and core levels are used to choose at most three atoms, within 5.5 Å of the defect. On that structure, r²SCAN, the screened hybrid HSE06 and the GGA PBEsol give each one's binding energy as the difference of two total energies (ΔSCF), without and with a whole core hole. Its electron leaves the cell, the valence electrons relax, and the atoms and the other core electrons are held. The hole has no spin, and there is no spin–orbit coupling. Such an energy holds a constant of the PAW file, so only its shift is given, from a reference in the same supercell. Our own code aligns each cell with the perfect one by its far atoms' core levels, and takes out the potential of a charged defect's images, as Kumagai and Oba's point charges (Phys. Rev. B 89, 195205) in the crystal's calculated static permittivity. Bader charges are from critic2, with the smooth valence density summed in the whole density's basins, so they can differ from all-electron ones. The warm-ups start from neutral atoms' density, which in a charged cell draws a harmless warning from VASP's mixer (BRMIX).", "definitions": "A positive shift is to a higher binding energy. It's that between two peaks of one sample, with one Fermi level, in the limit of few defects. A defect that moves the Fermi level also moves all the peaks together, which isn't counted. A charged defect's own potential is counted, with no screening by free carriers or by a nearby defect of the other sign. The initial-state part is from the Kohn–Sham core level in the ground state, and the screening part is the rest, which is negative where the electrons screen the hole better than at the reference. The final state is the one that an SCF with a closed shell reached, and there are no satellites, widths or intensities. Few atoms lie beside a dilute defect, so a shift doesn't show that its peak could be seen. A small v is a vacancy.", "lab_check": "This method missed its lab check, whose mark was a mean miss of 25%. On 36 shifts of a host's atom with one or two known bonds changed, r²SCAN's mean miss was 0.63 eV, or 56% of the measured shifts' mean size (59% in HSE06 and 52% in PBEsol). Of the 34 that were measured at 0.3 eV or more, it gave 33 the right sign and 1 almost no shift, but it gave the smaller shift of Si–H in silicon the wrong sign. All are lines of O, C, Si, Ge or As, so no metal's line was checked, and none was measured at a lone defect in a bulk crystal. They are of the same bond at a surface, at an interface or in a film, where its strain, screening and charge differ. Our shift was too large in 13 of the 14 where our defect was charged (mostly O–H), and too small in 15 of the 22 where it was neutral. On 6 shifts between two forms of a guest, mostly in heavily doped or implanted samples, r²SCAN's mean miss was 2.55 eV (89%), with every sign right. Most of that miss is from two shifts in SiO₂ between forms of opposite charge, which it made about 2.5 times too large.", "known_error": "In our tests in r²SCAN, a cell about twice as large moved 35 shifts at 16 charged defects by a mean 0.02 eV (1.5% of their mean size) and at most 0.08, and 12 shifts at 6 neutral ones by a mean 0.04 eV (6%) and at most 0.15, at a deep defect in silicon. A cutoff of 600 eV with harder PAW files for the light elements moved 20 shifts by a mean 0.01 eV (0.7%). Like atoms' core levels in the perfect cells differ by up to 0.04 eV, and mostly by under 0.01, so a shift of under 0.1 eV means little. Searching 61 defects again, with three times the random moves, found a lower state at 7 of their 183 stable charges (4%).", "notes": ["Any electrons in the empty site are counted in its neighbours' Bader charges, and can be shared out unevenly among like atoms, so only their sum is reliable.", "For Be 1s, r²SCAN's initial-state shifts are rough, and so are its screening parts. The whole shifts aren't affected.", "In our test on one pair of gas molecules, the frozen core of this PAW file for B made the B 1s shift 7% larger than all-electron ΔSCF's in PySCF."], "lines": [{"line": "Be 1s", "atom": "Be1", "which": "the defect's own Be", "neighbours_in_r²SCAN": "2 N at 1.56 Å", "Bader_charge_in_r²SCAN_e": 1.64, "against": "the line of Be_B(-1) in the same crystal", "shift_eV": {"r²SCAN": 2.8, "HSE06": 2.91, "PBEsol": 2.74}, "agreement_between_methods": "The three methods agree on the sign. They span 0.17 eV, or 6% of their mean size.", "alignment_and_images_included_in_r²SCAN_eV": 0.62, "reference_sites_in_r²SCAN": [{"neighbours": "3 N at 1.55 Å", "Bader_charge_e": 1.66}]}, {"line": "N 1s", "atom": "N5", "which": "the N whose bonds the defect changes most, or one of several such, which is on or near a site of its own, 1.6 Å from the nearest part of the defect", "neighbours_in_r²SCAN": "2 B at 1.40 to 1.42 Å and 1 Be at 1.56 Å", "Bader_charge_in_r²SCAN_e": -2.26, "against": "the line of N in the perfect crystal", "shift_eV": {"r²SCAN": -1.38, "HSE06": -1.38, "PBEsol": -1.32}, "agreement_between_methods": "The three methods agree on the sign. They span 0.06 eV, or 4% of their mean size.", "parts_in_r²SCAN_eV": {"initial_state": -1.31, "screening": -0.07}, "alignment_and_images_included_in_r²SCAN_eV": -0.05, "reference_sites_in_r²SCAN": [{"neighbours": "3 B at 1.45 Å", "Bader_charge_e": -2.22}]}, {"line": "B 1s", "atom": "B3", "which": "the B whose bonds the defect changes most, or one of several such, which is on or near a site of its own, 1.4 Å from the nearest part of the defect", "neighbours_in_r²SCAN": "2 N at 1.43 to 1.45 Å", "Bader_charge_in_r²SCAN_e": 1.45, "against": "the line of B in the perfect crystal", "shift_eV": {"r²SCAN": 0.33, "HSE06": 0.46, "PBEsol": 0.4}, "agreement_between_methods": "The three methods agree on the sign. They span 0.13 eV, or 33% of their mean size.", "parts_in_r²SCAN_eV": {"initial_state": 1.21, "screening": -0.88}, "alignment_and_images_included_in_r²SCAN_eV": -0.05, "reference_sites_in_r²SCAN": [{"neighbours": "3 N at 1.45 Å", "Bader_charge_e": 2.22}]}], "structure_in_r²SCAN": {"shape": "One Be lies on a 3-fold site of B, with 2 N at 1.56 Å. A 3-fold site of N is empty, 1.30 Å from the Be.", "largest_force_eV_per_Å": 0.02, "triplet_above_the_closed_shell_at_this_structure_and_k_point_eV": 3.81, "nearest_and_most_shifted_atoms": {"columns": "atom, x, y and z (Å from the defect's middle), Bader charge (e), and initial-state shift (eV; B 1s, Be 1s and N 1s) from its own site in the perfect crystal, or for one of the defect's own atoms from its reference", "rows": ["B2 -1.196 1.396 0.001 +1.45 +1.21", "B3 1.200 1.396 0.003 +1.45 +1.21", "N4 1.307 -1.502 0.000 -2.26 -1.31", "N5 -1.303 -1.502 -0.002 -2.26 -1.31", "N6 -2.446 0.670 0.000 -2.21 +0.39", "N7 2.450 0.670 0.002 -2.21 +0.39", "N8 -1.229 2.823 0.002 -2.23 +0.44", "N9 1.233 2.823 0.004 -2.23 +0.44", "B10 -2.513 -0.802 -0.001 +2.22 -0.47", "B11 2.517 -0.802 0.002 +2.22 -0.47", "B12 1.262 -2.925 0.001 +2.22 -0.49", "B13 -1.259 -2.925 -0.001 +2.22 -0.49", "B14 0.002 3.578 0.003 +2.23 +0.23", "N15 0.002 -3.658 0.000 -2.22 -0.34", "N16 -0.001 -0.792 -3.300 -2.22 +0.02"]}, "references": {"Be_B(-1)": "One Be lies on a 3-fold site of B, with 3 N at 1.55 Å."}, "primitive_cell_Å": ["2.5040 0.0000 0.0000", "-1.2520 2.1685 0.0000", "0.0000 0.0000 6.6610"], "supercell_matrix": [[-2, 3, -1], [-2, 3, 1], [5, 3, -1]], "nearest_image_Å": 12.8}, "run_times": ["r²SCAN relaxation in VASP, with core levels and a triplet's single point, 2 runs (167 to 168 atoms): 323 to 473 s each on 16 vCPUs (AMD EPYC, Intel Xeon).", "r²SCAN relaxation of the perfect cell in VASP, with core levels (168 atoms): 107 s on 16 vCPUs (AMD EPYC).", "r²SCAN single point in VASP, and its Bader charges in critic2, 3 runs (167 to 168 atoms): 111 to 213 s each on 16 vCPUs (AMD EPYC, Intel Xeon).", "r²SCAN single points without a core hole and with each, in VASP, from a semilocal warm-up, 4 runs (167 to 168 atoms): 161 to 508 s each on 16 vCPUs (AMD EPYC, Intel Xeon).", "HSE06 single point without a core hole, in VASP, from a semilocal warm-up, 3 runs (167 to 168 atoms): 477 to 569 s each on 16 vCPUs (AMD EPYC, Intel Xeon).", "HSE06 single point with a core hole, in VASP, from a semilocal warm-up, 6 runs (167 to 168 atoms): 307 to 462 s each on 16 vCPUs (AMD EPYC).", "PBEsol single points without a core hole and with each, in VASP, from a semilocal warm-up, 4 runs (167 to 168 atoms): 121 to 200 s each on 16 vCPUs (AMD EPYC, Intel Xeon).", "PBEsol single point without a core hole, in VASP, from a semilocal warm-up (168 atoms): 57 s on 16 vCPUs (AMD EPYC)."]}